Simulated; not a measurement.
{"formula": "Sn", "space_group": "I4_1/amd", "property": "dilute substitutional solute", "of": {"solute": "Ge"}, "method": {"name": "r²SCAN supercell, relaxed in a fixed cell and corrected for its strain", "program": "dft", "known_error": "In pure non-magnetic metals, plain r²SCAN missed 22 measured heats of solution by 0.13 eV on average and up to 0.5, 32 changes of volume by 0.6 Å³ and up to 3.8, with transition metals' the worst, and 18 bindings with a vacancy by 0.07 eV and up to 0.2, and all three heats at saturation were 0.3 to 0.7 eV too high."}, "notes": ["One atom of Ge took the place of one of Sn in a supercell of 48 atoms that repeats every 11.8 Å, and the atoms were relaxed in the fixed cell.", "No site between the atoms was calculated. Each relaxation kept its starting symmetry, so a lower form with less would have been missed. Zero-point motion and the entropy of vibrations are left out.", "The values leave out spin–orbit coupling.", "The remaining notes are on the crystal's structure and ground state.", "A real form can lie above another if it is made at high pressure or temperature. DFT can also misrank two forms, as r²SCAN puts rutile above anatase, and hcp Co above bcc.", "r²SCAN puts grey tin, the reference for Sn, about 0.1 eV per atom too far below white tin, the metal (against the real difference in Mehl et al., arXiv:2010.07168). So a metal's formation energy can be about 0.1 eV too high for each Sn atom, as our fit to measured intermetallics also finds, with a wide scatter. That changes its energy above the hull only where elemental Sn is a competing phase."], "caution": "The crystal's structure or ground state is in some doubt; see the notes after the results.", "values": {"replaces": "Sn", "heat_of_solution_from_its_element_eV": 0.49, "the_same_with_the_replaced_atom_put_in_its_reference_form_eV": 0.37, "heat_of_solution_at_saturation_eV": null, "change_of_volume_Å3_per_solute_atom": -8.7, "strongest_binding_with_a_neighbouring_vacancy_eV": 0.03}, "structure": {"origin_choice": 2, "cell": {"a": 5.881, "c": 3.19}, "sites": [["Sn", "4a", 0, 0.75, 0.125]], "relaxed_in": "r²SCAN", "starting_structure": "a measured one from the Crystallography Open Database"}, "ground_state": {"method": "r²SCAN", "program": "dft", "energy_above_hull_meV_per_atom": 126, "magnetic_order": "none"}, "notes_on_the_results": {"notes": ["Its heat of solution is 0.37 eV, counted from Ge (space group Fd-3m). None of the compounds of Ge that were calculated would form first, so the heat at saturation is the same. The higher that is, the less dissolves. The heats in these notes put the replaced atom in its element's reference form, which by this method lies 126 meV per atom below the host. That lowers them by as much, or by more where a compound sets one. The heat at saturation isn't settled for this form of the host, and is only for information.", "Relaxing moves the nearest atoms: 6 Sn by 0.12 Å inwards on average. By the cell's stress and the host's bulk modulus, each atom of Ge would shrink the crystal by 8.7 Å³, or 32% of a mean atom's volume. No moment was put on the solute.", "Its binding energy with a vacancy of Sn at 3.19 Å is 0.03 eV, which is too little to tell from none. There the Ge moves 0.11 Å away from the empty site. With other neighbours it is −0.01 eV for Sn at 3.05 Å. Each is counted from the solute and the vacancy in cells of their own, with every cell corrected for its strain.", "The remaining notes are on the crystal's structure and ground state.", "Another structure of this formula, a measured one (COD 9008568) in space group Fd-3m, lies 126 meV per atom below the crystal."]}, "run_times": {"this_property": ["Choice of a supercell: 3 s on 16 vCPUs (Intel Xeon).", "r²SCAN single point, 3 runs (2 atoms, 3,000 k-points): 8 s each on 4 vCPUs (AMD EPYC), summing to 24 s.", "r²SCAN single point, 4 runs (5×5×5 k-mesh): from 82 s (48 atoms) to 3.0 min (47 atoms) on 16 vCPUs (AMD EPYC), summing to 8.0 min.", "r²SCAN relaxation in a fixed cell, 8 runs (16 k-points): from 35 s (48 atoms, 4 steps) to 62 s (47 atoms, 6 steps) on 16 vCPUs (AMD EPYC), summing to 5.7 min.", "Together these used 3.7 vCPU-hours.", "Its runs, timed or not, include those on the perfect crystal, but not any shared ones behind its elements' energies and its competing phases."]}}